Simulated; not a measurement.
{"formula": "Pd2RhSe6", "space_group": "C2/m", "property": "orbital make-up of the electronic states", "method": {"name": "r²SCAN+rVV10, with Löwdin's projections of the states", "program": "our DFT code", "known_error": "In our tests on 61 crystals, our DFT code and VASP agreed within 0.05 eV on a centre and 1 point on a share nine times in ten, but another choice of orbitals often changes a share by 10 to 60% of itself, and typically moves a centre by 0.1 eV, or by 0.3 for an early metal's d and 0.7 for a metal's p."}, "notes": ["Our DFT code projects the states on free atoms' orbitals, made orthogonal by Löwdin's method, and our own script averages over energy, so counts and shares are approximate.", "A shell's centre is the mean energy of the middle 80% of its filled states, over all its element's atoms, and its marks are the means around their 10% and 90% points. Its count includes its share of the bonds, so a formally empty shell has one too.", "Energies are from the Fermi level, and states are counted down to −12 eV, or −17 for Se 4p. A shell may have gaps between its marks, so its centre is a mean and needn't be a level. Weight in a distant band can pull a mark far out, and the centre too.", "Densities of states are of both spins, and are converged to about 5%, except beside narrow peaks and in dips. Those at the Fermi level are averaged over about 0.1 eV, so beside a steep edge they take in its tail.", "The rest of the states lies in shells that aren't named, such as most elements' outer s, or in no orbital, as between the atoms. Most metals' empty p shells aren't projected on, so their neighbours' counts and shares take in part of that weight.", "These states are calculated without spin–orbit coupling, which would split Se 4p."], "structure": {"cell": {"a": 10.807, "b": 3.756, "c": 11.11, "beta": 121.17}, "sites": [["Pd", "4i", 0.3321, 0, 0.6673], ["Rh", "2a", 0, 0, 0], ["Se", "4i", 0.0977, 0, 0.4358], ["Se", "4i", 0.234, 0, 0.2253], ["Se", "4i", 0.4351, 0, 0.1039]], "relaxed_in": "r²SCAN+rVV10", "starting_structure": "a calculated one from the Alexandria database"}, "values": {"filled_shells": {"Pd 4d": {"electrons_per_atom": 8.7, "centre_eV": -3.96, "lower_mark_eV": -5.5, "upper_mark_eV": -2.0}, "Rh 4d": {"electrons_per_atom": 7.9, "centre_eV": -2.63, "lower_mark_eV": -5.0, "upper_mark_eV": -0.8}, "Se 4p": {"electrons_per_atom": 4.2, "centre_eV": -3.29, "lower_mark_eV": -5.7, "upper_mark_eV": -0.8}}, "states_at_the_fermi_level_per_eV_per_atom": 0.25, "mean_states_per_eV_per_atom_in_ranges_from_the_fermi_level": {"−1.5 to 0 eV": 0.7, "−0.3 to 0 eV": 0.28, "0 to 0.3 eV": 0.21, "0 to 1.5 eV": 0.49}, "shares_at_the_fermi_level_percent": {"Se 4p": 72, "Rh 4d": 14, "Pd 4d": 9, "the rest": 5}, "states_at_the_fermi_level_per_eV_per_atom_of_its_element": {"Pd 4d": 0.1, "Rh 4d": 0.32, "Se 4p": 0.28}}, "ground_state": {"method": "r²SCAN+rVV10", "program": "our DFT code", "energy_above_hull_meV_per_atom": 59, "magnetic_order": "none"}, "notes_on_the_results": {"notes": ["Within 1.5 eV of the Fermi level the density of states, per eV and atom and averaged over about 0.1 eV, is highest (1.05) at −1.35 eV. Within 1.5 eV of the Fermi level it is lowest (0.17) at +0.25 eV."]}, "run_times": {"this_property": ["Our DFT code, r²SCAN+rVV10 single point with density of states (9 atoms, 10×10×10 k-mesh, 19×19×19 k-mesh for the density of states): 2.0 min on 16 vCPUs (AMD EPYC)."]}}